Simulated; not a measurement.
{"formula": "Sr3TiMo2O9", "space_group": "C2", "property": "altermagnetism and spin splitting", "method": {"name": "r²SCAN+U (U = 1.4 eV on Ti and 2.7 eV on Mo)", "program": "dft", "known_error": "Its classing of a given order agreed with a second analysis for all 137 antiferromagnets in our tests, so it is as sure as the calculated order and structure."}, "notes": ["In the calculated order, spins are parallel out to 3.94 Å, and opposed in all of the Mo–Mo pairs at 4.02 Å and in 2/3 at 5.61 Å. The real crystal's pattern can be another.", "The remaining notes are on the crystal's structure and ground state.", "The gap in r²SCAN+U may be too narrow, but a U on Mo or W can also open a gap in a crystal that is really a metal.", "r²SCAN+U can choose the wrong magnetic order, or give one to a crystal that really has none.", "With a U, an order of the d orbitals can distort a crystal far more than it really does."], "values": {"is_altermagnet": false, "largest_spin_moment_within_a_sphere_μB": 1.0, "best_other_order_less_best_altermagnet_meV_per_magnetic_atom": -75}, "structure": {"cell": {"a": 9.69, "b": 5.657, "c": 6.905, "beta": 90.84}, "sites": [["Sr", "2a", 0, 0, 0], ["Sr", "4c", 0.1676, 0.4997, 0.6628], ["Ti", "2b", 0, 0.0013, 0.5], ["Mo", "4c", 0.1659, 0.4995, 0.1687], ["O", "2a", 0, 0.5075, 0], ["O", "4c", 0.0793, 0.2364, 0.336], ["O", "4c", 0.0807, 0.746, 0.3377], ["O", "4c", 0.1675, 0.9919, 0.6615], ["O", "4c", 0.2479, 0.2588, 0.9975]], "relaxed_in": "r²SCAN+U (U = 1.4 eV on Ti and 2.7 eV on Mo)", "starting_structure": "a guess, made by putting other elements into another crystal's structure, and relaxing or resizing it with learned potentials"}, "ground_state": {"method": "r²SCAN+U", "program": "dft", "energy_above_hull_meV_per_atom": 9, "magnetic_order": "antiferromagnetic"}, "notes_on_the_results": {"notes": ["It isn't an altermagnet, since a translation takes one spin's atoms to the other's, which makes the two spins' bands the same at every k-point. Of the orders that were searched, the best altermagnet lies 75 meV per Mo higher. That compares the best order of each sort on the structure and k-points of the search's rougher runs, and so leaves out what each gains by relaxing.", "The remaining notes are on the crystal's structure and ground state.", "The crystal's relaxation began in space group P-3m1 with 15 atoms in the primitive cell, and didn't keep that symmetry."]}}